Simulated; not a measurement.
{"formula": "BaY2O4", "space_group": "Pnma", "property": "point defect", "of": {"defect": "interstitial H"}, "method": {"name": "HSE06 supercell at one k-point, with the atoms relaxed from where r²SCAN left them after a search in PBEsol, and corrected for its size, with r²SCAN's changes of energy in a larger supercell of 168 atoms", "program": "VASP 6.6.1, with our DFT code for the band gap and the permittivities, and pydefect 0.10.1 for the correction", "known_error": "Hydrogen's levels were 0.09 eV from measured ones on average in eight semiconductors, though in wide gaps it came out deep where a shallow state is also seen; those tests had no larger supercell and no relaxation in the hybrid."}, "notes": ["Charges from +1 to −1 were calculated, in a supercell of 84 atoms whose images lie 10.4 Å apart. There, at one mean-value k-point, away from Γ, VASP relaxed 31 defect structures with PBEsol, and then, with r²SCAN, the best at each charge that the defect held. A relaxation stops, often at its first step in the second functional, once it is predicted to gain under 4 meV more in the first or 8 meV in the second, and that gain is counted. One that runs out of steps may have up to 50 meV left. The size correction (after Kumagai and Oba) uses a static permittivity of 17.5 to 18.7 by axis.", "Only its likeliest places were calculated, so a lower one may have been missed. Only the nearest neighbours are listed, so longer bonds may be left out.", "The remaining notes are on the crystal's structure and ground state.", "The gap in r²SCAN is typically 20 to 30% too narrow, by our tests."], "caution": "Some of these results are doubtful; see the notes after them.", "structure": {"cell": {"a": 10.412, "b": 3.455, "c": 12.127}, "sites": [["Ba", "4c", 0.2468, 0.25, 0.1491], ["Y", "4c", 0.0735, 0.25, 0.3889], ["Y", "4c", 0.078, 0.25, 0.8911], ["O", "4c", 0.0709, 0.25, 0.5742], ["O", "4c", 0.2906, 0.25, 0.8405], ["O", "4c", 0.384, 0.25, 0.5183], ["O", "4c", 0.4813, 0.25, 0.283]], "relaxed_in": "r²SCAN", "starting_structure": "a calculated one from the Materials Project"}, "values": {"host_band_gap_eV": 4.85, "stable_charges": [1, -1], "transition_levels": [{"charges": "+1/-1", "above_valence_band_eV": 3.77, "below_conduction_band_eV": 1.08}]}, "ground_state": {"method": "r²SCAN", "program": "our DFT code", "energy_above_hull_meV_per_atom": 0, "magnetic_order": "none"}, "notes_on_the_results": {"notes": ["VASP then relaxed the perfect cell and three of the defect's structures in HSE06, on the same lattice. The perfect cell's atoms moved by up to 0.01 Å, which gained 0.02 eV, and the defect's structures were given the same moves beforehand. The valence-band top is the perfect cell's highest level, moved by r²SCAN's step from its k-point to the true top. The gap of 4.85 eV is HSE06's by our DFT code on r²SCAN's structure, plus the 0.01 eV by which relaxing widened it at the cell's k-point.", "With r²SCAN, VASP also relaxed the states that are stable or nearly so in a larger supercell, of 168 atoms whose images lie 14.7 Å apart, and corrected them likewise. That changed their energies by −0.03 eV at +1, 0.00 eV at 0 and −0.01 eV at −1. HSE06 wasn't run in that cell, and its energies at those charges are given the same changes.", "As the Fermi level rises through the gap, the defect's charge goes from +1 to −1. (+1/−1) lies 3.77 eV above the valence-band top and 1.08 eV below the conduction-band bottom. It takes more than one electron at once (negative U), and there the charge 0 lies 1.05 eV higher by a hydrogen-like estimate.", "Counting from the valence-band top, the study from r²SCAN's energies, in HSE06's gap of 4.84 eV on r²SCAN's structure, has (+1/−1) at 3.68 eV.", "At a charge of +1, it has 1 O at 0.96 Å. At a charge of −1, it has 3 O at 2.19 to 2.56 Å, 3 Y at 2.24 to 2.46 Å and 1 Ba at 2.28 Å.", "The defect's own relaxation in HSE06 gained 0.02 eV at +1, 0.01 eV at 0 and 0.01 eV at −1.", "From H₂ gas at 1000 K and 1 bar, whatever else that would form, H⁺ costs −1.93 eV with the Fermi level at the valence-band top.", "HSE06 often makes so wide a gap too narrow, by a few tenths of an eV or, in the widest, by over 2 eV, so levels may lie further from one edge or both than is given, and one just inside the true gap may be missed.", "The remaining notes are on the crystal's structure and ground state.", "Learned potentials relaxed some other structures of this formula and put them higher, and DFT didn't calculate them, so one may still be lower."]}, "run_times": {"this_property": ["Our DFT code, r²SCAN single point (28 atoms, 24 k-points): 22 s on 4 vCPUs (Intel Xeon 6975P-C).", "Our DFT code, HSE06 single point with band energies (28 atoms, 12 k-points, bands at 4 k-points): 2.0 min on 16 vCPUs (AMD EPYC).", "Our DFT code, r²SCAN single point with band energies (28 atoms, 48 k-points, bands at 4 k-points): 22 s on 4 vCPUs (Intel Xeon 6975P-C).", "Our DFT code, r²SCAN DFPT Γ-point phonons, permittivity and Born charges with their ground state (28 atoms, 24 k-points, further k-points of its own for the field's response): 56 s on 16 vCPUs (AMD EPYC).", "pydefect, finite-size charge corrections, 35 runs: 2 to 4 s each on 4 vCPUs, summing to 89 s.", "Its runs, timed or not, include those on the perfect crystal, and the semilocal search for the defect's structures."]}}